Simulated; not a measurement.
{"formula": "RbMgAsI6", "space_group": "P312", "property": "point defect", "of": {"defect": "Sm on Mg's site"}, "method": {"name": "r²SCAN+rVV10 supercell at one k-point, searched from several starting structures in PBEsol, corrected for its size, and set against HSE06's band edges, with the 4f electrons of Sm held in the core, as many as Sm³⁺ has", "program": "VASP 6.6.1, with our DFT code for the band edges and the permittivity, and pydefect 0.10.1 for the correction", "known_error": "This sort of defect wasn't checked systematically, but donors' levels deeper than 0.1 eV were 0.4 eV from measured ones on average, and anion vacancies' 0.6 eV; any level at which the 4f shell of Sm gains or loses an electron is missing, and so is any charge that needs one; formation energies were 0.5 eV off for Schottky and Frenkel pairs, nearly all in halides, and a like calculation of neutral oxygen vacancies was 0.8 eV off."}, "notes": ["Charges from +1 to −3 were calculated, in a supercell of 54 atoms whose images lie 12.9 Å apart. There, at one mean-value k-point, away from Γ, VASP relaxed 18 defect structures with PBEsol, and then, with r²SCAN+rVV10, the best at each charge that the defect held. A relaxation stops, often at its first step in the second functional, once it is predicted to gain under 4 meV more in the first or 8 meV in the second, and that gain is counted. One that runs out of steps may have up to 50 meV left. The size correction (after Kumagai and Oba) uses a static permittivity of 5.6 to 13.1 by axis.", "Only the nearest neighbours are listed, so longer bonds may be left out.", "The remaining notes are on the crystal's structure and ground state.", "The gap of a halide in r²SCAN+rVV10 is typically 25 to 35% too narrow, by our tests.", "With spin–orbit coupling a gap in r²SCAN+rVV10 is usually too narrow, so it needn't be nearer the real one than the gap without."], "caution": "Some of these results are doubtful; see the notes after them.", "structure": {"cell": {"a": 7.432, "c": 7.933}, "sites": [["Rb", "1a", 0, 0, 0], ["Mg", "1d", "1/3", "2/3", 0.5], ["As", "1f", "2/3", "1/3", 0.5], ["I", "6l", 0.3695, 0.003, 0.7104]], "relaxed_in": "r²SCAN+rVV10", "starting_structure": "a calculated one from the Alexandria database"}, "values": {"stable_charges": null, "transition_levels": null, "formation_energy_with_fermi_level_at_valence_band_top_eV": null, "formation_energy_with_fermi_level_in_mid_gap_eV": null}, "ground_state": {"method": "r²SCAN+rVV10", "program": "our DFT code", "energy_above_hull_meV_per_atom": 56, "magnetic_order": "none"}, "notes_on_the_results": {"notes": ["The band edges are HSE06's, by our DFT code, 3.2 eV apart. Aligned by the mean electrostatic potential, HSE06's valence-band top lies 0.28 eV below r²SCAN+rVV10's, and its conduction-band bottom 0.22 eV above r²SCAN+rVV10's, whose gap is 2.71 eV with the supercell's settings. These values leave out spin–orbit coupling, which narrows the ground state's gap by 0.27 eV. Unless it is said below, a deep level stays put while those edges move, so its depth changes by that edge's shift.", "The defect's levels aren't settled, since at a charge of −1 and −3 the whole cell rearranged. Started from the same rearrangement, the perfect supercell gains nothing that matters in PBEsol, so the rearrangement is the defect's own, and reaches too far for this cell.", "The study goes on without counting those runs of the defect, so none of the numbers below is settled. That leaves no calculated state at a charge of −3, though one there may be stable. It may lie far lower, so any formation energy below may be far too high, and any charge beyond those that were calculated is a guess. As the Fermi level rises through the gap, the defect's charge goes from +1 to 0, then −1, then −2. (+1/0) lies 2.20 eV above the valence-band top and 1.02 eV below the conduction-band bottom. (0/−1) lies 2.42 eV above the valence-band top and 0.80 eV below the conduction-band bottom. (−1/−2) lies 2.88 eV above the valence-band top and 0.34 eV below the conduction-band bottom. A missing state could only deepen the donor level.", "At a charge of +1, it has 6 I at 3.07 Å, where Mg had 6 I at 2.90 Å. At a charge of 0, with one unpaired electron and 74% of the atoms' spin on one As, it has 6 I at 2.97 to 3.15 Å, where Mg had 6 I at 2.90 Å, and lies 0.3 Å off the site, and 3 I atoms have moved 0.8 to 1.1 Å off their sites. At a charge of −1, it has 6 I at 2.96 to 3.17 Å, where Mg had 6 I at 2.90 Å, and one I atom has moved 1.7 Å off its site. At a charge of −2, with one unpaired electron and 67% of the atoms' spin on one As, it has 6 I at 2.99 to 3.21 Å, where Mg had 6 I at 2.90 Å, and one I atom has moved 1.9 Å off its site.", "Formation energy, not settled: 0.60 eV with the Fermi level in mid-gap (−1.01 eV at the valence-band top and 0.06 eV at the conduction-band bottom), with chemical potentials, counted from the elements at 0 K, of −5.84 eV for Sm and −3.14 eV for Mg, in equilibrium with elemental As, solid AsI₃ from the Materials Project, solid MgI₂ from the Materials Project, solid Rb₃As₂I₉ from Alexandria and solid Rb₂SmI₅ (structure by analogy). By these energies the crystal can't form from I₂ at 1000 K and 1 bar (−1.06 eV for I), so, of the growths that its competing phases allow, the one that needs the least of that gas is taken, whether or not it is the best. Where the energy is below zero, the defect would form until it had moved the Fermi level. The competing phases have Sm only as trivalent, so a real phase with another valence could raise the defect's least cost. These energies put the crystal 56 meV per atom above its competing phases of other formulas, so it is taken as level with them, which narrows the chemical potentials' range or fixes them.", "At a charge of 0 the defect can capture a hole from the valence-band top, which frees 2.20 eV. Its luminescence isn't settled, since its levels aren't, so these numbers are only for information. The atoms then move, by 30.2 amu^½ Å in mass-weighted distance, and give 1.57 eV to phonons, so the emission peaks at 0.63 eV. Of that relaxation, 0.23 eV is the correction for the cell's size, mostly for the ions' polarisation beyond it. The motion and its forces are only those within the cell. By the forces that set off that motion, the phonons' mean energy is 7 meV, and so the Huang–Rhys factor is 218. That makes the band 0.25 eV wide at half its height in the cold, and 0.67 eV at 300 K. The two states' parabolas cross 0.06 eV up, which is the classical barrier to capture without light. Any error in HSE06's gap passes into these energies.", "At a charge of −1 and −3 at least one starting structure didn't settle, or rearranged the whole cell, and is left out. The 4f electrons of Sm are held in the core, so any band edge, level or trapping that they would bring is left out.", "These further numbers aren't settled. States at a charge of −1 and −3 aren't counted, since the whole cell rearranged. If they are counted, then by r²SCAN+rVV10's own states, at +1, 0, −1, −2 and −3, (+1/−1) lies 1.22 eV below the conduction-band bottom, and (−1/−3) lies 0.81 eV below the conduction-band bottom."]}, "run_times": {"this_property": ["Our DFT code, r²SCAN single point, 2 runs (9 atoms): 11 s (3×3×3 k-mesh) and 23 s (5×5×5 k-mesh) on 4 vCPUs (Intel Xeon).", "Our DFT code, r²SCAN single point with band energies, 4 runs (9 atoms): from 13 s (4×4×4 k-mesh, bands at 4 k-points) to 30 s (3×3×3 k-mesh, bands at 36 k-points) on 4 vCPUs (Intel Xeon), summing to 1.7 min.", "Our DFT code, HSE06 single point with band energies (9 atoms, 3×3×3 k-mesh, bands at 4 k-points): 74 s on 16 vCPUs (Intel Xeon).", "Our DFT code, r²SCAN DFPT Γ-point phonons, permittivity and Born charges with their ground state (9 atoms, 4×4×4 k-mesh, further k-points of its own for the field's response): 75 s on 16 vCPUs (Intel Xeon).", "pydefect, finite-size charge corrections, 24 runs: 2 to 3 s each on 4 vCPUs (AMD EPYC), summing to 55 s.", "Its runs, timed or not, include those on the perfect crystal, and any on an element, but not those behind its hull of competing phases."]}}